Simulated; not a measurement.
{"formula": "Ca3Pd3Sn8", "space_group": "C2/m", "property": "electric field gradients and quadrupole couplings", "method": {"name": "r²SCAN", "program": "our DFT code", "known_error": "In our tests on 74 crystals, 83 quadrupole couplings of various elements lay typically 10% from the measured ones, and within 25% four times in five, though small ones can be far off."}, "notes": ["The gradients are for atoms at rest. Vzz is the tensor's principal value of largest size. A coupling is the size of eQVzz/h, for the isotope's tabulated quadrupole moment Q (Stone, IAEA, INDC(NDS)-0833, 2021). A site's number counts its element's sites in the structure's order.", "Spin–orbit coupling is left out, which can move the gradients at and beside Sn. In our tests it moved some heavy elements' by next to nothing, and Bi's in Bi₂Se₃ by over half.", "The remaining notes are on the crystal's structure and ground state.", "r²SCAN puts grey tin, the reference for Sn, about 0.1 eV per atom too far below white tin, the metal (against the real difference in Mehl et al., arXiv:2010.07168). So a metal's formation energy can be about 0.1 eV too high for each Sn atom, as our fit to measured intermetallics also finds, with a wide scatter. That changes its energy above the hull only where elemental Sn is a competing phase."], "caution": "Some of these results are doubtful; see the notes after them.", "structure": {"cell": {"a": 16.655, "b": 4.982, "c": 10.008, "beta": 125.98}, "sites": [["Ca", "2a", 0, 0, 0], ["Ca", "4i", 0.2873, 0, 0.3051], ["Pd", "2c", 0, 0, 0.5], ["Pd", "4i", 0.3494, 0, 0.6866], ["Sn", "4i", 0.1428, 0, 0.8523], ["Sn", "4i", 0.1471, 0, 0.4321], ["Sn", "4i", 0.3493, 0, 0.9509], ["Sn", "4i", 0.4952, 0, 0.3315]], "relaxed_in": "r²SCAN", "starting_structure": "a calculated one from the Alexandria database"}, "values": {"sites": {"Ca1": {"Vzz_1e21_V_per_m2": -0.86, "asymmetry": 0.74, "Vzz_axis": "at 70° to its shortest bond (to Sn)", "isotope": "43Ca", "quadrupole_coupling_size_MHz": 0.85, "highest_NQR_line_MHz": 0.172}, "Ca2": {"Vzz_1e21_V_per_m2": 0.5, "asymmetry": 0.18, "Vzz_axis": "towards a neighbouring Sn", "isotope": "43Ca", "quadrupole_coupling_size_MHz": 0.494, "highest_NQR_line_MHz": 0.105}, "Pd1": {"Vzz_1e21_V_per_m2": -4.39, "asymmetry": 0.17, "isotope": "105Pd", "quadrupole_coupling_size_MHz": 70.1, "highest_NQR_line_MHz": 20.9}, "Pd2": {"Vzz_1e21_V_per_m2": 1.14, "asymmetry": 0.44, "isotope": "105Pd", "quadrupole_coupling_size_MHz": 18.2, "highest_NQR_line_MHz": 5.28}, "Sn1": {"Vzz_1e21_V_per_m2": -8.64, "asymmetry": 0.95}, "Sn2": {"Vzz_1e21_V_per_m2": -14.0, "asymmetry": 0.37}, "Sn3": {"Vzz_1e21_V_per_m2": 4.2, "asymmetry": 0.54}, "Sn4": {"Vzz_1e21_V_per_m2": -15.3, "asymmetry": 0.22}}}, "ground_state": {"method": "r²SCAN", "program": "our DFT code", "energy_above_hull_meV_per_atom": 96, "magnetic_order": "none"}, "notes_on_the_results": {"notes": ["The gradient at Pd1 and Pd2 is what is left of large parts that cancel. In our repeats of gradients over 0.3 × 10²¹ V/m² that passed our other checks, our DFT code's and VASP's sizes differed by over a quarter at 3 of 36 sites of Pd and 12 of 55 of Pt.", "At Pd1, Pd2, Sn1, Sn2, Sn3 and Sn4, a coarser mesh of k-points may change the gradient by up to a quarter, or by 0.04 × 10²¹ V/m² where it is small.", "Where the asymmetry is near 1, Vzz's sign and axis say little."]}, "run_times": {"this_property": ["Our DFT code, r²SCAN single point with electric field gradients, 2 runs (14 atoms): 23 s (288 k-points) and 28 s (640 k-points) on 16 vCPUs (Intel Xeon)."]}}